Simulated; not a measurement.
{"formula": "Sc2Si2O7", "space_group": "Fd-3m", "property": "point defect", "of": {"defect": "Sc on Si's site"}, "method": {"name": "HSE06 supercell at one k-point, with the atoms held where r²SCAN left them after a search in PBEsol, and corrected for its size", "program": "VASP 6.6.1, with our DFT code for the band gap and the permittivities, and pydefect 0.10.1 for the correction", "known_error": "This sort of defect wasn't checked systematically, but donors' levels deeper than 0.1 eV were 0.3 eV from measured ones on average, and anion vacancies' 0.5 eV; it binds localised holes less deeply than our study in r²SCAN, by up to 2 eV in the widest gaps."}, "notes": ["Where Sc has a partly filled d or f shell, its levels are less sure, since its structures and spins come from semilocal functionals, and a hybrid too can misplace such a shell.", "Only the nearest neighbours are listed, so longer bonds may be left out.", "The remaining notes are on the crystal's structure and ground state.", "The measured crystal that matches it was made under high pressure, and may be only metastable at normal pressure.", "A real form can lie above another if it is made at high pressure or temperature. DFT can also misrank two forms, as r²SCAN puts rutile above anatase, and hcp Co above bcc.", "The gap in r²SCAN is typically 20 to 30% too narrow, by our tests."], "caution": "Some of these results are doubtful; see the notes after them.", "structure": {"origin_choice": 2, "cell": {"a": 9.286}, "sites": [["Sc", "16c", 0, 0, 0], ["Si", "16d", 0.5, 0.5, 0.5], ["O", "8a", 0.125, 0.125, 0.125], ["O", "48f", 0.4261, 0.125, 0.125]], "relaxed_in": "r²SCAN", "starting_structure": "a measured one from the Crystallography Open Database"}, "values": {"host_band_gap_eV": 5.67, "stable_charges": [0, -1], "further_charges_may_be_stable": true, "transition_levels": [{"charges": "0/-1", "above_valence_band_eV": 0.75, "below_conduction_band_eV": 4.92}]}, "ground_state": {"method": "r²SCAN", "program": "our DFT code", "energy_above_hull_meV_per_atom": 68, "magnetic_order": "none"}, "notes_on_the_results": {"notes": ["Charges from +3 to −1 were calculated, in a supercell of 88 atoms whose images lie 9.3 Å apart. There, at one mean-value k-point, away from Γ, VASP relaxed 18 defect structures with PBEsol, and then, with r²SCAN, the best at each charge that the defect held. A relaxation stops, often at its first step in the second functional, once it is predicted to gain under 4 meV more in the first or 8 meV in the second, and that gain is counted. One that runs out of steps may have up to 50 meV left. The size correction (after Kumagai and Oba) uses a static permittivity of 23.", "VASP then ran HSE06 on two of the defect's structures and on the perfect cell, with the atoms held. Those are the states that were stable in r²SCAN or might become so, with any other spin that lay lowest in PBEsol but that neither of the two could hold, and the hybrid hasn't tested any other charge. The valence-band top is the perfect cell's highest level, moved by r²SCAN's step from its k-point to the true top, and the gap of 5.7 eV is HSE06's by our DFT code.", "As the Fermi level rises through the gap, the defect's charge goes from 0 to −1. (0/−1) lies 0.75 eV above the valence-band top and 4.92 eV below the conduction-band bottom. No positive state was found to be stable in the gap (but no starting structure put a second hole into the first one's distortion).", "Counting from the valence-band top, the study from r²SCAN's energies, in the same gap, has (0/−1) at 1.21 eV. That study's energy at a charge of 0 isn't plain r²SCAN's, whose self-interaction tends to spread a carrier. The trapped hole's energy is taken from its orbital, as calculated in the same structure without that carrier.", "At a charge of −1, it has 6 O at 2.00 Å, where Si had 6 O at 1.78 Å. At a charge of 0, with one unpaired electron and 78% of the atoms' spin on two O, it has 6 O at 1.98 to 2.05 Å, where Si had 6 O at 1.78 Å.", "With self-interaction taken out, the study in r²SCAN traps a hole 1.21 eV from the valence-band top, at a charge of 0. Methods can differ by half an eV or more on such a carrier, even on one structure.", "HSE06 often makes so wide a gap too narrow, by a few tenths of an eV or, in the widest, by over 2 eV, so levels may lie further from one edge or both than is given, and one just inside the true gap may be missed.", "The remaining notes are on the crystal's structure and ground state.", "The crystal lies 68 meV per atom above another structure of this formula, a measured one (COD 1528085) in space group C2/m."]}, "run_times": {"this_property": ["Our DFT code, r²SCAN single point (22 atoms, 4×4×4 k-mesh): 7 s on 4 vCPUs (AMD EPYC).", "Our DFT code, HSE06 single point with band energies (22 atoms, 3×3×3 k-mesh, bands at 3 k-points): 28 s on 16 vCPUs (AMD EPYC).", "Our DFT code, r²SCAN single point with band energies (22 atoms, 5×5×5 k-mesh, bands at 4 k-points): 4 s on 4 vCPUs (Intel Xeon 6975P-C).", "Our DFT code, r²SCAN DFPT Γ-point phonons, permittivity and Born charges with their ground state (22 atoms, 4×4×4 k-mesh, further k-points of its own for the field's response): 33 s on 16 vCPUs (AMD EPYC).", "pydefect, finite-size charge corrections, 24 runs: 2 to 3 s each on 4 vCPUs (AMD EPYC), summing to 51 s.", "Its runs, timed or not, include those on the perfect crystal, and the semilocal search for the defect's structures."]}}